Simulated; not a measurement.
{"formula": "CrHfSe4", "space_group": "P2/m", "property": "electric field gradients and quadrupole couplings", "method": {"name": "r²SCAN+rVV10", "program": "dft", "known_error": "In our tests on 74 crystals, none a known magnet or with a U, 83 quadrupole couplings lay typically 10% from the measured ones, but small ones can be far off, and in four salts with nearly degenerate d orbitals Fe's Mössbauer splittings were mostly 1.6 to 3 times too large."}, "notes": ["The gradients are for atoms at rest. Vzz is the tensor's principal value of largest size. A coupling is the size of eQVzz/h, for the isotope's tabulated quadrupole moment Q (Stone, IAEA, INDC(NDS)-0833, 2021). A site's number counts its element's sites in the structure's order.", "Spin–orbit coupling is left out, which can move the gradients at and beside Hf. In our tests it moved some heavy elements' by next to nothing, and Bi's in Bi₂Se₃ by over half.", "The gradients are those of the magnetic state, whose order, uneven filling of the orbitals or slight distortion can give a site a gradient or an asymmetry that the structure's symmetry forbids. Where it makes a site's atoms differ, the largest is given. An NQR line leaves out the hyperfine field of that order, which would split it.", "The remaining notes are on the crystal's structure and ground state.", "Without a U, r²SCAN+rVV10 can turn an insulating sulfide or selenide with moments into a metal, as r²SCAN did GaV₄S₈ in our tests, though most such metals had no gap in HSE06 either.", "r²SCAN+rVV10 can give a metal moments that are too large, or that the real one lacks, and can choose the wrong order."], "caution": "Some of these results are doubtful; see the notes after them.", "values": {"sites": {"Cr": {"Vzz_1e21_V_per_m2": 2.23, "asymmetry": 0.31, "Vzz_axis": "along a", "isotope": "53Cr", "quadrupole_coupling_size_MHz": 8.09, "highest_NQR_line_MHz": 4.11}, "Hf": {"Vzz_1e21_V_per_m2": -6.88, "asymmetry": 0.15, "isotope": "177Hf", "quadrupole_coupling_size_MHz": 560, "highest_NQR_line_MHz": 120}, "Se1": {"Vzz_1e21_V_per_m2": 9.91, "asymmetry": 0.06}, "Se2": {"Vzz_1e21_V_per_m2": -5.75, "asymmetry": 0.19}}}, "structure": {"cell": {"a": 6.199, "b": 3.66, "c": 5.985, "beta": 90.05}, "sites": [["Cr", "1a", 0, 0, 0], ["Hf", "1e", 0.5, 0.5, 0], ["Se", "2m", 0.3242, 0, 0.2618], ["Se", "2n", 0.1493, 0.5, 0.7528]], "relaxed_in": "r²SCAN+rVV10", "starting_structure": "a calculated one from the Alexandria database"}, "ground_state": {"method": "r²SCAN+rVV10", "program": "dft", "energy_above_hull_meV_per_atom": 60, "magnetic_order": "ferromagnetic"}, "notes_on_the_results": {"notes": ["By Löwdin's projections, Cr's d orbitals hold 4.79 electrons, and dxy + dx²−y² − (dxz + dyz)/2 − dz² is +0.03, with z along the axis of Vzz. These counts move charge from anions to cations, so they compare only between sites with like neighbours, and to about 0.03 electron. A positive imbalance makes Vzz more positive, but uneven p orbitals, which aren't counted, often outweigh it.", "At Hf, Se1 and Se2, a coarser mesh of k-points may change the gradient by up to a quarter, or by 0.04 × 10²¹ V/m² where it is small."]}, "run_times": {"this_property": ["r²SCAN+rVV10 single point with electric field gradients, 2 runs (6 atoms, spin-polarised): 45 s (1,408 k-points) and 2.3 min (2,772 k-points) on 16 vCPUs (AMD EPYC).", "r²SCAN+rVV10 single point (6 atoms, 720 k-points, spin-polarised): 63 s on 16 vCPUs (AMD EPYC).", "Together these used 66 vCPU-minutes."]}}